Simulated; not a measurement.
{"formula": "Mg6InGa2", "space_group": "Immm", "property": "orbital make-up of the electronic states", "method": {"name": "r²SCAN, with Löwdin's projections of the states", "program": "our DFT code", "known_error": "In our tests on 61 crystals, our DFT code and VASP agreed within 0.05 eV on a centre and 1 point on a share nine times in ten, but another choice of orbitals often changes a share by 10 to 60% of itself, and typically moves a centre by 0.1 eV, or by 0.3 for an early metal's d and 0.7 for a metal's p."}, "notes": ["Our DFT code projects the states on free atoms' orbitals, made orthogonal by Löwdin's method, and our own script averages over energy, so counts and shares are approximate.", "A shell's centre is the mean energy of the middle 80% of its filled states, over all its element's atoms, and its marks are the means around their 10% and 90% points. Its count includes its share of the bonds, so a formally empty shell has one too.", "Energies are from the Fermi level, and states are counted down to −17 eV. A shell may have gaps between its marks, so its centre is a mean and needn't be a level. Weight in a distant band can pull a mark far out, and the centre too.", "Densities of states are of both spins, and are converged to about 5%, except beside narrow peaks and in dips. Those at the Fermi level are averaged over about 0.1 eV, so beside a steep edge they take in its tail.", "These states are calculated without spin–orbit coupling, which would split In 5p."], "caution": "Some of these results are doubtful; see the notes after them.", "values": {"filled_shells": {"In 5s": {"electrons_per_atom": 1.6, "centre_eV": -5.68, "lower_mark_eV": -7.8, "upper_mark_eV": -1.8}, "In 5p": {"electrons_per_atom": 3.4, "centre_eV": -2.6, "lower_mark_eV": -5.3, "upper_mark_eV": -0.6}, "Ga 4s": {"electrons_per_atom": 1.5, "centre_eV": -6.45, "lower_mark_eV": -9.0, "upper_mark_eV": -1.8}, "Ga 4p": {"electrons_per_atom": 3.4, "centre_eV": -2.83, "lower_mark_eV": -6.2, "upper_mark_eV": -0.6}}, "states_at_the_fermi_level_per_eV_per_atom": 0.35, "mean_states_per_eV_per_atom_in_ranges_from_the_fermi_level": {"−1.5 to 0 eV": 0.35, "−0.3 to 0 eV": 0.37, "0 to 0.3 eV": 0.42, "0 to 1.5 eV": 0.35}, "shares_at_the_fermi_level_percent": {"Ga 4p": 34, "In 5p": 14, "Ga 4s": 4, "In 5s": 2, "the rest": 46}, "states_at_the_fermi_level_per_eV_per_atom_of_its_element": {"In 5s": 0.079, "In 5p": 0.43, "Ga 4s": 0.064, "Ga 4p": 0.55}}, "structure": {"cell": {"a": 8.805, "b": 8.781, "c": 9.953}, "sites": [["Mg", "8l", 0, 0.2074, 0.2494], ["Mg", "8m", 0.2906, 0, 0.3253], ["Mg", "8n", 0.2849, 0.1951, 0], ["In", "2a", 0, 0, 0], ["In", "2c", 0.5, 0.5, 0], ["Ga", "4g", 0, 0.346, 0], ["Ga", "4j", 0.5, 0, 0.1257]], "relaxed_in": "r²SCAN", "starting_structure": "a calculated one from the Alexandria database"}, "ground_state": {"method": "r²SCAN", "program": "our DFT code", "energy_above_hull_meV_per_atom": 40, "magnetic_order": "none"}, "notes_on_the_results": {"notes": ["Within 1.5 eV of the Fermi level the density of states, per eV and atom and averaged over about 0.1 eV, is highest (0.45) at +0.20 eV. Within 1.5 eV of the Fermi level it is lowest (0.33) at +0.80 eV.", "The rest of the states lies in shells that aren't named, such as most elements' outer s, or in no orbital, as between the atoms. At the Fermi level it is so large that the named shells are a poor description. Most metals' empty p shells aren't projected on, so their neighbours' counts and shares take in part of that weight."]}, "run_times": {"this_property": ["Our DFT code, r²SCAN single point with density of states (18 atoms, 6×6×6 k-mesh, 11×11×11 k-mesh for the density of states): 51 s on 16 vCPUs (AMD EPYC)."]}}